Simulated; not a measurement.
{"material": "amorphous SiO₂/largely crystalline HfO₂ with an oxide layer of La, at 10.9×10¹⁴ cations/cm²", "family": "thinner and thicker dipole layers between amorphous silica and largely crystalline hafnia", "design": {"dopant": "La", "codopant": null, "share": 50, "cations": 12}, "added_cations_1e14_per_cm2": {"La": 10.88}, "method": "Learned potentials made this structure. NEP89 quenched the two films, and PET-MAD relaxed them, and then, with every mass set to 25 u, melted the middle of the stack at 5000 K, held it at 3200 K for 4.5 ps, cooled it to 1400 K in 9 ps and then to 100 K, and relaxed it. r²SCAN at 500 eV (PAW, Γ point, dipole correction) then relaxed it for up to 12 steps, towards 0.12 eV/Å. Atoms tagged 0 stayed where the potentials put them, and those tagged 2 moved as one body. The undoped stacks' and crystalline oxides' values were calculated beforehand in the DFT code, with the same PAW files. A threshold shift is the vacuum step of a blank, which is the same stack with a layer of HfO₂, less this stack's. The blank's layer has as many cations as this one. What HSE06 adds to the blank is taken from a blank with eight. No cell was tested for whether bonds still join the silica to the hafnia.", "check_against_measurements": "At this dose the method failed its check. With La, Al and Y, mean shifts from the blank were 0.37 V off, where predicting no shift gives 0.29, though the three came out in the measured order. From the stack with no layer, which wasn't the check's zero, they were 0.20 V off. The measured values were interpolated or scaled from other doses, and the other elements and quantities are unchecked at this one. Measured with La alone, in other stacks: −55 mV for each 10¹⁴/cm² (Suarez-Segovia et al., IEEE Electron Device Letters), and −0.35 V from a cap of unknown dose (Sato et al., VLSI Symposium 2008).", "limits": "There is no silicon channel, gate metal or fixed charge, and the layer was put at the interface by hand. The potentials have no explicit long-range electrostatics. PET-MAD's energies favour large dipoles more than r²SCAN's do, so it probably exaggerates differences between layers. The slab's free faces can set its gap. The melt's height is fixed by an assumed volume for each oxide, which the added thickness mostly repeats.", "note": "This is one small glass. Its step scatters from glass to glass by 0.6 to 1.2 V, depending on the layer, so only the mean of many is a prediction. A state's shares are as the DFT code divides it among the atoms, and another division would give other shares.", "zero_of_the_shifts": "The blank only adds HfO₂ to HfO₂, which should shift nothing, yet its vacuum step lies 0.41 ± 0.05 V from that of the stack with no layer, for an unknown cause. So the zero of these shifts is unsure by about that much, and those from the blank were mostly more negative than the measured ones.", "threshold_shift_of_all_cells_V": {"mean": -0.911, "standard_error": 0.063, "cells": 128, "mean_from_the_stack_with_no_layer": -0.501}, "r2SCAN": {"vacuum_step_hafnia_less_silica_eV": 0.322, "slab_gap_eV": 3.943, "highest_filled_state_shares": {"O": 0.95, "Si": 0.0, "Hf": 0.05, "La": 0.0}, "lowest_empty_state_shares": {"O": 0.7, "Si": 0.24, "Hf": 0.01, "La": 0.05}, "threshold_shift_V": -2.116, "largest_force_left_eV_per_angstrom": 0.093, "dopants": {"La": {"effective_coordination_number": 5.71, "oxygen_bond_angstrom": 2.451, "share_of_its_oxygens_on_Si": 0.28, "share_of_its_oxygens_on_Hf": 0.7}}, "Si_O_Si_bridges": 43, "oxygens_on_one_Si": 10, "O_O_bonds": 0}, "structure_from_the_learned_potentials": {"cell_angstrom": [10.5, 10.5, 32.0], "elements": "O O O O O O O O O O Si O O Si O Si O Si Si Si O O Si O Si Si O O O O O O O O O Si Si Si Si O O O O Si Si Si Si O O O O O O Si O Si Si Si O Si Si O O O Si O O O O O O O O O Hf O O Hf O O O O Hf Hf O Hf Hf O O O O O O O Hf Hf Hf O O O Hf O O O O Hf O O O O O Hf Hf O O O O Hf O O O Hf Hf O O Hf Hf O O O Hf O Hf O O Hf Hf O Hf O Hf O O O O La La O O O O O La La O O O O O La La O La O O O O La La O La La O La", "tags": "111111010110011001101100110001111110100000001100101011010100010101000000212212122222111121121111122112211112221212222211212122112222211111212211111111111111111111111111111111", "positions_angstrom": [[10.4, 10.006, 11.358], [4.357, 4.463, 13.228], [0.28, 4.672, 10.989], [8.395, 0.894, 11.535], [8.768, 6.1, 11.743], [2.519, 3.679, 11.683], [4.453, 9.65, 7.258], [9.858, 5.276, 14.848], [8.537, 1.467, 6.81], [0.343, 7.267, 11.097], [3.21, 5.076, 12.216], [7.376, 3.233, 5.497], [0.946, 4.693, 7.498], [7.871, 4.808, 12.259], [5.645, 0.042, 11.021], [6.876, 3.673, 9.42], [5.668, 2.308, 7.022], [9.721, 3.705, 14.354], [1.141, 3.313, 10.92], [7.638, 4.477, 6.538], [7.236, 4.399, 10.813], [6.983, 2.089, 9.788], [7.037, 1.801, 6.282], [3.736, 7.984, 9.317], [5.454, 5.017, 14.347], [9.781, 0.875, 10.68], [4.227, 7.091, 6.91], [0.634, 2.072, 7.09], [2.06, 8.692, 7.392], [2.076, 8.941, 13.967], [6.811, 5.229, 13.411], [3.944, 5.893, 10.974], [0.728, 3.117, 14.164], [0.224, 2.044, 11.323], [2.234, 9.071, 11.295], [10.15, 5.696, 7.522], [0.734, 8.808, 10.701], [1.544, 3.213, 7.828], [5.978, 0.838, 9.669], [6.539, 0.26, 5.905], [0.088, 8.867, 9.224], [5.784, 6.479, 8.887], [7.687, 3.846, 8.036], [4.573, 2.698, 8.148], [5.786, 9.21, 11.936], [4.774, 6.981, 10.086], [0.469, 8.68, 7.642], [9.09, 5.178, 6.397], [5.708, 7.837, 11.102], [5.279, 3.87, 9.062], [9.017, 2.761, 15.449], [10.352, 9.984, 6.866], [5.368, 3.817, 15.43], [2.831, 9.662, 12.728], [9.738, 0.863, 8.997], [7.984, 0.291, 13.016], [5.798, 6.813, 7.28], [9.939, 5.968, 10.602], [4.536, 1.378, 9.103], [9.944, 0.983, 7.396], [3.575, 8.362, 7.728], [7.193, 9.318, 12.722], [6.461, 5.6, 6.451], [5.15, 6.408, 15.092], [6.073, 9.755, 7.121], [8.856, 3.727, 12.934], [9.519, 5.755, 9.015], [6.605, 8.215, 6.969], [3.15, 3.108, 7.487], [6.627, 10.364, 8.537], [1.504, 2.949, 9.415], [10.481, 7.232, 7.125], [4.642, 1.374, 24.686], [4.232, 8.464, 18.114], [1.14, 8.095, 26.076], [1.137, 9.349, 24.493], [4.991, 0.059, 15.934], [6.389, 5.51, 24.975], [0.604, 2.574, 21.637], [1.142, 6.623, 24.688], [6.388, 4.136, 26.446], [8.136, 9.351, 24.493], [9.89, 5.512, 24.976], [4.642, 2.843, 26.077], [6.187, 5.559, 22.852], [0.978, 9.164, 22.394], [6.042, 1.178, 20.562], [10.072, 5.085, 22.72], [8.139, 6.626, 24.686], [9.886, 0.067, 22.912], [8.543, 1.234, 17.664], [1.143, 4.098, 24.496], [5.08, 8.041, 20.894], [6.28, 10.158, 22.649], [0.759, 8.033, 17.237], [1.389, 4.278, 22.392], [4.719, 4.099, 22.377], [2.892, 1.696, 26.503], [2.889, 4.137, 26.454], [5.313, 2.353, 19.105], [2.187, 1.314, 21.245], [9.885, 1.697, 26.503], [2.892, 6.947, 26.503], [6.175, 2.757, 21.882], [4.18, 0.316, 20.848], [9.107, 3.076, 17.536], [9.866, 3.61, 19.358], [6.389, 9.387, 26.451], [8.14, 1.379, 24.677], [4.64, 6.626, 24.684], [2.747, 0.098, 22.908], [9.887, 0.261, 24.976], [1.374, 3.693, 19.01], [6.388, 6.945, 26.502], [9.89, 6.947, 26.502], [4.646, 9.35, 24.491], [4.637, 4.098, 24.495], [2.889, 0.261, 24.976], [2.698, 8.113, 22.061], [1.88, 6.904, 16.051], [1.139, 1.374, 24.693], [4.348, 9.349, 22.305], [4.641, 8.095, 26.075], [7.608, 8.145, 20.635], [2.89, 9.388, 26.444], [8.14, 2.845, 26.072], [6.124, 8.475, 18.833], [2.894, 4.703, 18.03], [8.14, 4.103, 24.49], [6.394, 1.694, 26.5], [8.139, 8.095, 26.077], [9.888, 4.139, 26.447], [6.392, 0.258, 24.975], [3.02, 5.374, 22.888], [1.265, 7.752, 19.155], [6.489, 6.34, 21.008], [8.254, 9.621, 22.125], [2.316, 1.982, 19.32], [1.14, 2.847, 26.08], [6.102, 10.438, 18.917], [2.891, 5.509, 24.98], [9.885, 9.388, 26.448], [9.834, 8.146, 21.993], [4.832, 5.109, 20.612], [1.844, 9.749, 16.777], [3.745, 0.536, 17.972], [0.388, 7.222, 13.905], [6.833, 1.129, 13.796], [7.643, 4.386, 17.397], [8.0, 0.781, 21.013], [2.225, 5.916, 13.153], [6.271, 6.426, 18.885], [8.14, 6.497, 16.462], [0.991, 0.81, 14.934], [9.87, 8.203, 15.709], [6.992, 8.477, 17.028], [8.006, 5.13, 20.764], [2.871, 2.018, 15.805], [1.159, 10.215, 20.774], [9.832, 6.517, 20.274], [2.182, 4.379, 15.718], [9.69, 6.776, 17.964], [5.388, 4.337, 18.148], [0.628, 3.44, 17.123], [2.698, 0.726, 13.069], [9.194, 0.05, 14.056], [1.448, 5.134, 20.504], [8.641, 3.226, 21.956], [3.925, 8.317, 15.736], [4.446, 9.259, 12.906], [3.124, 6.88, 20.027], [4.615, 1.728, 14.275], [3.12, 2.919, 22.125], [7.53, 0.092, 16.123]]}, "structure_after_r2SCAN": {"cell_angstrom": [10.5, 10.5, 32.0], "elements": "O O O O O O O O O O Si O O Si O Si O Si Si Si O O Si O Si Si O O O O O O O O O Si Si Si Si O O O O Si Si Si Si O O O O O O Si O Si Si Si O Si Si O O O Si O O O O O O O O O Hf O O Hf O O O O Hf Hf O Hf Hf O O O O O O O Hf Hf Hf O O O Hf O O O O Hf O O O O O Hf Hf O O O O Hf O O O Hf Hf O O Hf Hf O O O Hf O Hf O O Hf Hf O Hf O Hf O O O O La La O O O O O La La O O O O O La La O La O O O O La La O La La O La", "tags": "111111010110011001101100110001111110100000001100101011010100010101000000212212122222111121121111122112211112221212222211212122112222211111212211111111111111111111111111111111", "positions_angstrom": [[10.426, 9.964, 11.358], [4.498, 4.407, 12.978], [0.304, 4.652, 10.976], [8.364, 0.791, 11.437], [8.81, 6.129, 11.706], [2.565, 3.627, 11.609], [4.453, 9.65, 7.258], [9.793, 5.234, 14.619], [8.537, 1.467, 6.81], [0.426, 7.234, 11.033], [3.252, 5.025, 12.109], [7.376, 3.233, 5.497], [0.946, 4.693, 7.498], [7.89, 4.841, 12.187], [5.627, 0.006, 10.988], [6.876, 3.673, 9.42], [5.668, 2.308, 7.022], [9.763, 3.676, 14.098], [1.141, 3.27, 10.937], [7.638, 4.477, 6.538], [7.212, 4.485, 10.752], [6.972, 2.099, 9.806], [7.037, 1.801, 6.282], [3.736, 7.984, 9.317], [5.48, 4.947, 14.19], [9.785, 0.822, 10.67], [4.227, 7.091, 6.91], [0.634, 2.072, 7.09], [2.06, 8.692, 7.392], [2.016, 8.953, 13.792], [6.886, 5.281, 13.378], [3.89, 5.86, 10.846], [0.779, 3.187, 13.808], [0.202, 2.008, 11.293], [2.282, 9.08, 11.148], [10.15, 5.696, 7.522], [0.767, 8.793, 10.67], [1.544, 3.213, 7.828], [5.978, 0.838, 9.669], [6.539, 0.26, 5.905], [0.088, 8.867, 9.224], [5.784, 6.479, 8.887], [7.687, 3.846, 8.036], [4.573, 2.698, 8.148], [5.762, 9.179, 11.912], [4.762, 6.968, 10.067], [0.469, 8.68, 7.642], [9.09, 5.178, 6.397], [5.689, 7.787, 11.107], [5.279, 3.87, 9.062], [9.164, 2.612, 15.146], [10.352, 9.984, 6.866], [5.351, 3.713, 15.216], [2.797, 9.686, 12.595], [9.738, 0.863, 8.997], [7.959, 0.253, 12.946], [5.798, 6.813, 7.28], [9.985, 5.954, 10.585], [4.536, 1.378, 9.103], [9.944, 0.983, 7.396], [3.575, 8.362, 7.728], [7.162, 9.271, 12.695], [6.461, 5.6, 6.451], [5.062, 6.283, 14.963], [6.073, 9.755, 7.121], [8.819, 3.663, 12.73], [9.519, 5.755, 9.015], [6.605, 8.215, 6.969], [3.15, 3.108, 7.487], [6.627, 10.364, 8.537], [1.504, 2.949, 9.415], [10.481, 7.232, 7.125], [4.64, 1.334, 24.207], [4.146, 8.459, 17.805], [1.138, 8.055, 25.597], [1.136, 9.309, 24.014], [4.886, 0.023, 15.616], [6.387, 5.47, 24.497], [0.604, 2.527, 21.181], [1.14, 6.583, 24.209], [6.386, 4.096, 25.967], [8.134, 9.311, 24.014], [9.888, 5.472, 24.497], [4.64, 2.803, 25.599], [6.176, 5.512, 22.398], [0.968, 9.132, 21.916], [6.059, 1.095, 20.136], [10.072, 5.031, 22.241], [8.137, 6.586, 24.207], [9.891, 0.043, 22.437], [8.654, 1.24, 17.44], [1.141, 4.058, 24.017], [5.068, 7.981, 20.454], [6.266, 10.127, 22.146], [0.652, 8.089, 17.005], [1.4, 4.215, 21.952], [4.717, 4.04, 21.919], [2.89, 1.656, 26.024], [2.888, 4.097, 25.975], [5.322, 2.257, 18.661], [2.168, 1.277, 20.806], [9.883, 1.657, 26.024], [2.89, 6.907, 26.025], [6.163, 2.69, 21.411], [4.174, 0.24, 20.342], [9.14, 3.079, 17.202], [9.888, 3.703, 18.984], [6.387, 9.347, 25.972], [8.138, 1.339, 24.198], [4.638, 6.586, 24.205], [2.747, 0.065, 22.432], [9.886, 0.221, 24.498], [1.4, 3.685, 18.617], [6.387, 6.905, 26.024], [9.888, 6.907, 26.023], [4.644, 9.31, 24.012], [4.635, 4.058, 24.016], [2.888, 0.221, 24.497], [2.689, 8.088, 21.616], [1.789, 6.939, 15.846], [1.137, 1.334, 24.214], [4.33, 9.305, 21.838], [4.64, 8.055, 25.597], [7.584, 8.084, 20.228], [2.888, 9.348, 25.966], [8.138, 2.805, 25.593], [6.06, 8.432, 18.469], [2.922, 4.715, 17.681], [8.138, 4.063, 24.011], [6.392, 1.654, 26.022], [8.137, 8.056, 25.598], [9.886, 4.099, 25.968], [6.39, 0.218, 24.496], [3.031, 5.332, 22.407], [1.197, 7.691, 18.874], [6.484, 6.281, 20.571], [8.261, 9.573, 21.676], [2.311, 1.976, 18.907], [1.138, 2.807, 25.601], [6.231, 10.392, 18.438], [2.889, 5.469, 24.502], [9.883, 9.348, 25.969], [9.822, 8.102, 21.583], [4.842, 5.048, 20.156], [1.679, 9.827, 16.552], [3.68, 0.52, 17.627], [0.371, 7.195, 13.766], [6.816, 1.133, 13.662], [7.64, 4.322, 16.963], [8.021, 0.738, 20.568], [2.331, 5.851, 13.114], [6.293, 6.401, 18.423], [8.033, 6.508, 16.158], [0.875, 0.882, 14.808], [9.8, 8.191, 15.429], [6.78, 8.442, 16.578], [7.933, 5.017, 20.322], [2.864, 2.037, 15.562], [1.13, 10.203, 20.303], [9.819, 6.403, 19.936], [2.254, 4.415, 15.405], [9.524, 6.922, 17.698], [5.406, 4.281, 17.782], [0.654, 3.44, 16.753], [2.648, 0.75, 12.836], [9.179, 0.023, 13.949], [1.473, 5.099, 20.1], [8.643, 3.137, 21.508], [3.9, 8.272, 15.472], [4.404, 9.252, 12.839], [3.112, 6.81, 19.612], [4.556, 1.688, 14.005], [3.12, 2.865, 21.701], [7.396, 0.121, 16.029]]}, "run_times": ["melt and quench of 2 cells with the learned potential PET-MAD, 64 runs (174 atoms): 2,395 to 6,739 s each on 4 vCPUs (AMD EPYC, Intel Xeon).", "r²SCAN relaxation, 128 runs (174 atoms): 139 to 1,175 s each on 16 vCPUs (AMD EPYC, Intel Xeon).", "HSE06 single point, 4 runs (174 atoms): 492 to 1,382 s each on 16 vCPUs (AMD EPYC, Intel Xeon)."]}